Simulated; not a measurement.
{"material": "amorphous SiO₂/largely crystalline HfO₂ with an oxide layer of 75% Ca and 25% Sc", "family": "dipole layers between amorphous silica and largely crystalline hafnia", "design": {"dopant": "Ca", "codopant": "Sc", "share": 25}, "added_cations_1e14_per_cm2": {"Ca": 5.44, "Sc": 1.81}, "method": "Learned potentials made this structure. NEP89 quenched the two films, and PET-MAD relaxed them, and then, with every mass set to 25 u, melted the middle of the stack at 5000 K, held it at 3200 K for 4.5 ps, cooled it to 1400 K in 9 ps and then to 100 K, and relaxed it. r²SCAN at 500 eV (PAW, Γ point, dipole correction) then relaxed it for up to 12 steps, towards 0.12 eV/Å. Atoms tagged 0 stayed where the potentials put them, and those tagged 2 moved as one body. The undoped stacks' and crystalline oxides' values were calculated beforehand in the DFT code, with the same PAW files. A threshold shift is the vacuum step of a blank, which is the same stack with a layer of HfO₂, less this stack's.", "check_against_measurements": "This method missed its check: for six elements, differences between mean shifts were 0.32 V off, where 0.25 was allowed and predicting no change gives 0.44. That supports a large change's direction, and not its size. The other quantities are unchecked. No measured shift was compared for Ca. Measured with Sc alone, in other stacks: −0.05 V for a whole film of its oxide, with fixed charge taken out (Adachi et al., ECS Transactions 11(4), 157, 2007).", "limits": "There is no silicon channel, gate metal or fixed charge, and the layer was put at the interface by hand. The potentials have no explicit long-range electrostatics. PET-MAD's energies favour large dipoles more than r²SCAN's do, so it probably exaggerates differences between layers. The slab's free faces can set its gap. The melt's height is fixed by an assumed volume for each oxide, which the added thickness mostly repeats.", "note": "This is one small glass. Its step scatters from glass to glass by 0.6 to 1.2 V, depending on the layer, so only the mean of many is a prediction. A state's shares are as the DFT code divides it among the atoms, and another division would give other shares.", "zero_of_the_shifts": "The blank only adds HfO₂ to HfO₂, which should shift nothing, yet its vacuum step lies 0.26 ± 0.05 V from that of the stack with no layer, for an unknown cause. So the zero of these shifts is unsure by about that much, and those from the blank were mostly more negative than the measured ones.", "threshold_shift_of_all_cells_V": {"mean": -0.64, "standard_error": 0.078, "cells": 128, "mean_from_the_stack_with_no_layer": -0.376}, "r2SCAN": {"vacuum_step_hafnia_less_silica_eV": -1.01, "slab_gap_eV": 4.399, "highest_filled_state_shares": {"O": 0.95, "Si": 0.01, "Hf": 0.01, "Ca": 0.01, "Sc": 0.02}, "lowest_empty_state_shares": {"O": 0.39, "Si": 0.0, "Hf": 0.6, "Ca": 0.0, "Sc": 0.0}, "threshold_shift_V": 0.262, "largest_force_left_eV_per_angstrom": 0.133, "dopants": {"Ca": {"effective_coordination_number": 4.49, "oxygen_bond_angstrom": 2.328, "share_of_its_oxygens_on_Si": 0.41, "share_of_its_oxygens_on_Hf": 0.59}, "Sc": {"effective_coordination_number": 4.95, "oxygen_bond_angstrom": 2.061, "share_of_its_oxygens_on_Si": 0.3, "share_of_its_oxygens_on_Hf": 0.6}}, "Si_O_Si_bridges": 43, "oxygens_on_one_Si": 10, "O_O_bonds": 0}, "structure_from_the_learned_potentials": {"cell_angstrom": [10.5, 10.5, 28.0], "elements": "O Si Si O Si Si O O O O O O O O Si Si O Si O O Si O Si O O O O O O O O O Si Si Si Si O Si O O O O O O O O O Si Si Si O O Si O Si Si Si O O Si O Si O O O O O O O O Si O O O O Hf O Hf Hf O O Hf O O Hf O O O O O O O O O Hf O O O O Hf Hf O Hf Hf Hf O O Hf O Hf O O Hf Hf Hf O Hf O Hf Hf O Hf O O O O O O O O O O O O Hf O O Hf O O Hf Hf O O O Ca O Ca O Sc Ca O Ca Ca O Ca O O Sc O O", "tags": "00111101010010011110101010000111100000111001111110000100010111100000100121211221211121122222111212121221122221222221121211111112212111122221121211111111111111111", "positions_angstrom": [[3.792, 8.636, 7.543], [7.759, 6.128, 5.81], [9.744, 1.134, 9.311], [7.64, 7.318, 11.181], [10.443, 8.757, 8.793], [2.374, 9.031, 10.681], [2.529, 9.743, 5.614], [3.94, 5.387, 9.723], [0.84, 8.974, 7.418], [9.648, 7.333, 8.905], [9.82, 1.981, 7.946], [0.315, 0.647, 5.926], [0.932, 8.652, 10.064], [5.934, 2.507, 5.52], [5.158, 8.145, 8.285], [5.603, 1.917, 14.967], [7.702, 3.753, 11.793], [3.261, 0.845, 8.954], [1.412, 2.296, 12.468], [5.305, 6.587, 7.902], [0.428, 2.124, 13.817], [7.894, 6.068, 7.421], [3.733, 6.106, 11.172], [7.062, 10.428, 5.474], [6.533, 3.159, 9.432], [6.581, 5.103, 5.362], [7.075, 1.338, 7.672], [5.059, 8.904, 5.237], [7.426, 7.683, 5.401], [5.392, 8.222, 9.902], [6.0, 8.821, 12.579], [6.272, 0.694, 10.262], [7.907, 3.445, 10.199], [0.003, 4.905, 5.949], [1.467, 10.311, 6.699], [2.9, 5.617, 5.743], [6.392, 8.9, 7.542], [5.436, 4.038, 5.828], [2.955, 7.619, 11.245], [5.181, 6.437, 11.821], [8.745, 2.047, 10.216], [0.161, 3.307, 5.796], [8.515, 2.015, 5.623], [2.87, 5.051, 11.998], [0.514, 1.05, 10.294], [2.923, 1.764, 10.281], [2.122, 10.186, 11.853], [8.061, 3.528, 13.408], [6.111, 1.579, 8.971], [7.073, 1.446, 6.054], [10.377, 5.223, 7.548], [4.625, 1.343, 8.252], [3.629, 8.592, 5.908], [8.758, 4.812, 9.657], [6.535, 8.962, 5.903], [9.963, 1.967, 6.326], [4.356, 5.309, 8.167], [9.395, 2.582, 13.397], [9.2, 5.596, 5.228], [1.762, 1.225, 11.295], [3.259, 9.845, 9.608], [6.121, 7.744, 11.349], [9.45, 10.055, 8.972], [1.372, 5.433, 5.275], [4.016, 4.548, 5.156], [2.956, 5.472, 7.369], [5.168, 4.098, 7.443], [2.117, 0.875, 7.773], [0.522, 0.611, 14.244], [3.246, 7.139, 5.336], [9.157, 5.873, 8.401], [6.933, 2.704, 14.259], [4.249, 7.649, 22.844], [8.105, 9.989, 14.374], [0.752, 10.463, 22.799], [6.067, 0.299, 18.676], [4.266, 9.432, 19.135], [0.751, 3.843, 21.309], [4.252, 9.095, 21.322], [8.223, 5.017, 13.92], [6.003, 5.258, 20.827], [2.352, 5.388, 18.724], [9.506, 6.926, 17.256], [6.104, 9.483, 17.107], [4.25, 3.842, 21.311], [7.269, 7.475, 15.609], [2.506, 1.707, 17.084], [6.003, 0.008, 20.837], [0.75, 5.208, 22.784], [7.749, 10.462, 22.798], [7.753, 5.21, 22.784], [2.501, 5.257, 20.828], [7.785, 4.079, 19.132], [3.065, 6.013, 14.686], [2.512, 0.382, 18.678], [7.748, 2.405, 22.84], [5.885, 1.656, 16.587], [7.748, 7.649, 22.842], [0.7, 6.581, 18.996], [6.0, 6.505, 22.414], [7.669, 8.025, 17.554], [4.249, 2.403, 22.842], [0.751, 9.096, 21.324], [1.953, 4.823, 13.736], [0.761, 2.828, 17.265], [2.502, 2.728, 21.027], [9.501, 7.982, 21.032], [7.751, 9.096, 21.323], [9.5, 0.008, 20.842], [6.134, 5.275, 18.743], [6.0, 7.982, 21.031], [2.5, 0.009, 20.84], [9.5, 6.503, 22.414], [9.499, 1.261, 22.423], [2.5, 6.504, 22.414], [0.735, 9.401, 19.164], [9.499, 5.415, 18.676], [0.751, 2.405, 22.838], [9.484, 0.333, 18.7], [6.0, 1.257, 22.421], [2.423, 9.523, 17.189], [0.78, 8.11, 17.566], [0.482, 8.357, 15.502], [4.374, 1.506, 18.753], [9.71, 4.229, 17.035], [7.753, 1.362, 18.694], [0.722, 1.448, 18.871], [9.5, 2.73, 21.028], [4.255, 10.461, 22.796], [4.46, 8.274, 15.321], [4.252, 5.208, 22.784], [7.74, 6.558, 18.924], [0.762, 4.045, 19.115], [4.372, 2.97, 15.11], [4.196, 8.408, 17.302], [9.501, 5.257, 20.826], [5.999, 2.729, 21.028], [7.749, 3.844, 21.309], [2.501, 7.983, 21.032], [4.224, 4.336, 19.102], [4.168, 2.951, 17.227], [2.5, 1.259, 22.422], [7.662, 9.349, 19.224], [0.751, 7.649, 22.843], [2.463, 4.206, 17.121], [5.308, 5.948, 15.362], [9.772, 1.421, 16.768], [9.436, 6.471, 15.11], [2.683, 7.025, 17.562], [6.298, 9.137, 14.688], [7.847, 2.876, 17.02], [5.5, 6.92, 17.74], [6.931, 0.368, 12.298], [2.409, 8.171, 14.314], [1.018, 3.236, 14.856], [9.102, 5.97, 11.855], [5.87, 4.307, 17.007], [5.477, 0.55, 14.152], [9.75, 10.148, 15.39], [9.336, 9.386, 17.297], [0.431, 5.962, 13.378]]}, "structure_after_r2SCAN": {"cell_angstrom": [10.5, 10.5, 28.0], "elements": "O Si Si O Si Si O O O O O O O O Si Si O Si O O Si O Si O O O O O O O O O Si Si Si Si O Si O O O O O O O O O Si Si Si O O Si O Si Si Si O O Si O Si O O O O O O O O Si O O O O Hf O Hf Hf O O Hf O O Hf O O O O O O O O O Hf O O O O Hf Hf O Hf Hf Hf O O Hf O Hf O O Hf Hf Hf O Hf O Hf Hf O Hf O O O O O O O O O O O O Hf O O Hf O O Hf Hf O O O Ca O Ca O Sc Ca O Ca Ca O Ca O O Sc O O", "tags": "00111101010010011110101010000111100000111001111110000100010111100000100121211221211121122222111212121221122221222221121211111112212111122221121211111111111111111", "positions_angstrom": [[3.792, 8.636, 7.543], [7.759, 6.128, 5.81], [9.694, 1.141, 9.306], [7.68, 7.585, 11.141], [10.438, 8.779, 8.792], [2.365, 9.098, 10.671], [2.529, 9.743, 5.614], [3.995, 5.462, 9.749], [0.84, 8.974, 7.418], [9.674, 7.322, 8.937], [9.82, 1.981, 7.946], [0.315, 0.647, 5.926], [0.904, 8.675, 10.089], [5.934, 2.507, 5.52], [5.158, 8.145, 8.285], [5.366, 2.556, 14.583], [7.379, 3.706, 11.665], [3.258, 0.869, 8.941], [1.329, 2.537, 12.229], [5.305, 6.587, 7.902], [0.31, 2.466, 13.541], [7.894, 6.068, 7.421], [3.817, 6.221, 11.197], [7.062, 10.428, 5.474], [6.51, 3.172, 9.323], [6.581, 5.103, 5.362], [7.075, 1.338, 7.672], [5.059, 8.904, 5.237], [7.426, 7.683, 5.401], [5.357, 8.274, 9.875], [5.949, 9.163, 12.408], [6.268, 0.648, 10.152], [7.844, 3.489, 10.136], [0.003, 4.905, 5.949], [1.467, 10.311, 6.699], [2.9, 5.617, 5.743], [6.392, 8.9, 7.542], [5.436, 4.038, 5.828], [2.954, 7.698, 11.236], [5.246, 6.652, 11.868], [8.708, 2.09, 10.201], [0.161, 3.307, 5.796], [8.515, 2.015, 5.623], [3.011, 5.163, 12.075], [0.473, 1.03, 10.258], [2.887, 1.814, 10.222], [2.089, 10.27, 11.829], [7.974, 3.913, 13.17], [6.098, 1.59, 8.929], [7.073, 1.446, 6.054], [10.377, 5.223, 7.548], [4.625, 1.343, 8.252], [3.629, 8.592, 5.908], [8.734, 4.847, 9.656], [6.535, 8.962, 5.903], [9.963, 1.967, 6.326], [4.356, 5.309, 8.167], [9.26, 2.898, 13.172], [9.2, 5.596, 5.228], [1.716, 1.318, 11.24], [3.241, 9.875, 9.587], [6.153, 7.984, 11.317], [9.42, 10.054, 8.949], [1.372, 5.433, 5.275], [4.016, 4.548, 5.156], [2.956, 5.472, 7.369], [5.168, 4.098, 7.443], [2.117, 0.875, 7.773], [0.417, 0.948, 13.942], [3.246, 7.139, 5.336], [9.157, 5.873, 8.401], [6.805, 3.398, 14.201], [3.963, 8.295, 22.384], [7.892, 10.543, 14.072], [0.466, 11.109, 22.339], [5.777, 0.922, 18.221], [3.997, 10.072, 18.667], [0.465, 4.49, 20.849], [3.966, 9.741, 20.862], [8.325, 5.438, 13.388], [5.717, 5.904, 20.367], [2.064, 5.988, 18.247], [9.22, 7.532, 16.886], [5.853, 10.103, 16.64], [3.964, 4.489, 20.851], [7.053, 8.034, 15.213], [2.258, 2.345, 16.694], [5.717, 0.654, 20.377], [0.464, 5.855, 22.324], [7.463, 11.109, 22.338], [7.467, 5.856, 22.324], [2.215, 5.903, 20.368], [7.512, 4.701, 18.668], [3.17, 6.551, 14.531], [2.242, 0.992, 18.243], [7.462, 3.051, 22.38], [5.521, 2.26, 16.208], [7.462, 8.296, 22.383], [0.433, 7.18, 18.574], [5.714, 7.151, 21.954], [7.401, 8.619, 17.149], [3.963, 3.049, 22.382], [0.465, 9.743, 20.864], [2.128, 5.149, 13.843], [0.474, 3.4, 16.824], [2.216, 3.374, 20.567], [9.215, 8.628, 20.572], [7.465, 9.742, 20.863], [9.214, 0.655, 20.382], [5.857, 5.913, 18.287], [5.714, 8.628, 20.571], [2.214, 0.656, 20.38], [9.214, 7.15, 21.954], [9.213, 1.908, 21.963], [2.214, 7.151, 21.954], [0.467, 10.034, 18.742], [9.216, 6.018, 18.242], [0.465, 3.051, 22.379], [9.207, 0.958, 18.261], [5.714, 1.904, 21.961], [2.133, 10.136, 16.762], [0.522, 8.708, 17.183], [0.222, 8.802, 15.132], [4.1, 2.156, 18.364], [9.449, 4.871, 16.539], [7.467, 1.977, 18.243], [0.444, 2.061, 18.441], [9.214, 3.376, 20.568], [3.969, 11.107, 22.336], [4.173, 8.979, 14.885], [3.966, 5.855, 22.324], [7.464, 7.169, 18.527], [0.487, 4.659, 18.642], [4.09, 3.59, 14.649], [3.923, 9.015, 16.837], [9.216, 5.903, 20.367], [5.713, 3.376, 20.568], [7.463, 4.49, 20.85], [2.215, 8.629, 20.572], [3.925, 4.957, 18.616], [3.902, 3.579, 16.844], [2.215, 1.906, 21.962], [7.367, 9.979, 18.773], [0.465, 8.295, 22.383], [2.16, 4.854, 16.563], [5.347, 6.514, 14.8], [9.499, 2.007, 16.344], [9.366, 6.811, 14.836], [2.426, 7.645, 17.166], [6.036, 9.731, 14.396], [7.571, 3.482, 16.595], [5.268, 7.572, 17.318], [7.02, 0.81, 12.113], [2.132, 8.499, 13.937], [0.847, 3.576, 14.597], [9.416, 6.469, 11.612], [5.623, 4.922, 16.566], [5.369, 1.226, 13.716], [9.531, 10.612, 15.031], [9.097, 9.962, 16.917], [0.638, 6.347, 13.315]]}, "run_times": ["melt and quench of 2 cells with the learned potential PET-MAD, 64 runs (161 atoms): 2,062 to 7,058 s each on 4 vCPUs (AMD EPYC, Intel Xeon).", "r²SCAN relaxation, 128 runs (161 atoms): 92 to 856 s each on 16 vCPUs (AMD EPYC, Intel Xeon).", "HSE06 single point, 4 runs (161 atoms): 427 to 442 s each on 16 vCPUs (AMD EPYC)."]}